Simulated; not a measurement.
{"formula": "CaMnRuAs2", "space_group": "I-4m2", "property": "Bader charges", "method": {"name": "r²SCAN, with Bader's analysis of the density", "program": "our DFT code", "known_error": "In our tests on over 100 crystals, our DFT code's and VASP's mean charges of an element differed by 0.01 e in the median, and by about 0.3 e at most, in perchlorates, where our DFT code's match a calculation with all the electrons."}, "notes": ["A Bader charge is not an oxidation state: in a salt it's usually smaller, and in an alloy it also counts how the atoms share the space.", "Our own script averages the atoms' charges, and gives any maximum of the density on a bond between two like atoms of a non-metal or metalloid to those atoms.", "Electrons between the atoms, as in an electride, count as an atom's unless the density has a maximum there.", "The remaining notes are on the crystal's structure and ground state.", "r²SCAN can give a metal moments that are too large, or that the real one lacks, and can choose the wrong order."], "caution": "The crystal's structure or ground state is in some doubt; see the notes after the results.", "structure": {"cell": {"a": 3.974, "c": 11.78}, "sites": [["Ca", "2a", 0, 0, 0], ["Mn", "2c", 0, 0.5, 0.25], ["Ru", "2d", 0, 0.5, 0.75], ["As", "4e", 0, 0, 0.3734]], "relaxed_in": "r²SCAN", "starting_structure": "a calculated one from the Alexandria database"}, "values": {"mean_charges_e": {"Ca": 1.44, "Mn": 0.74, "Ru": -0.38, "As": -0.9}, "mean_basin_volumes_Å3": {"Ca": 14.1, "Mn": 12.0, "Ru": 19.4, "As": 23.7}}, "ground_state": {"method": "r²SCAN", "program": "our DFT code", "energy_above_hull_meV_per_atom": 128, "magnetic_order": "antiferromagnetic"}, "notes_on_the_results": {"notes": ["The remaining notes are on the crystal's structure and ground state.", "In its magnetic order, a distortion strains the crystal by up to 0.3% and shifts atoms by up to 0.02 Å, which is averaged out in the structure that is given."]}, "run_times": {"this_property": ["Our DFT code, r²SCAN single point with Bader charges (10 atoms, 525 k-points, spin-polarised): 81 s on 16 vCPUs (AMD EPYC)."]}}